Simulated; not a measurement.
{"formula": "LiY6In5", "space_group": "Cmmm", "property": "Bader charges", "method": {"name": "r²SCAN, with Bader's analysis of the density", "program": "our DFT code", "known_error": "In our tests on over 100 crystals, our DFT code's and VASP's mean charges of an element differed by 0.01 e in the median, and by about 0.3 e at most, in perchlorates, where our DFT code's match a calculation with all the electrons."}, "notes": ["Sites are numbered by element in the order of the structure's list, and are given only where an element's atoms differ by 0.05 e or more.", "A Bader charge is not an oxidation state: in a salt it's usually smaller, and in an alloy it also counts how the atoms share the space.", "Our own script averages the atoms' charges, and gives any maximum of the density on a bond between two like atoms of a non-metal or metalloid to those atoms.", "Electrons between the atoms, as in an electride, count as an atom's unless the density has a maximum there."], "values": {"mean_charges_e": {"Li": 0.83, "Y": 1.37, "In": -1.81}, "charges_of_unlike_sites_e": {"In1": -1.96, "In2": -2.09, "In3": -1.45}, "mean_basin_volumes_Å3": {"Li": 4.1, "Y": 19.6, "In": 38.8}}, "structure": {"cell": {"a": 5.305, "b": 15.983, "c": 7.445}, "sites": [["Li", "2a", 0, 0, 0], ["Y", "4l", 0, 0.5, 0.2533], ["Y", "8n", 0, 0.1682, 0.2467], ["In", "2d", 0, 0, 0.5], ["In", "4i", 0, 0.3428, 0], ["In", "4j", 0, 0.3337, 0.5]], "relaxed_in": "r²SCAN", "starting_structure": "a calculated one from the Alexandria database"}, "ground_state": {"method": "r²SCAN", "program": "our DFT code", "energy_above_hull_meV_per_atom": 15, "magnetic_order": "none"}, "run_times": {"this_property": ["Our DFT code, r²SCAN single point with Bader charges (12 atoms, 320 k-points): 13 s on 16 vCPUs (Intel Xeon)."]}}